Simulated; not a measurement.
{"formula": "CuFeBr4", "space_group": "C222_1", "property": "refractive index and optical absorption", "method": {"name": "r²SCAN+U+rVV10 by independent particles, moved to HSE06's gap, without excitons, local fields, phonons or spin–orbit coupling", "program": "dft", "known_error": "We have no test on magnets, and in our tests on 54 other crystals with direct gaps over 1.2 eV, it missed the refractive index measured below the gap by 3% on average."}, "notes": ["In a magnet one shift for all transitions is crude, and those within an ion's own shell, which colour many such crystals, are missing.", "The onsets share the error of HSE06's gap. In our tests on 44 magnetic insulators of 3d metals, HSE06 missed the measured gap, mostly an edge of absorption, by 0.7 eV on average, and was usually too wide.", "Coordinates of k are in the reciprocal axes of the conventional cell.", "The remaining notes are on the crystal's structure and ground state.", "r²SCAN binds monovalent Cu in halides too weakly against divalent Cu and the metal, by 0.3 to 0.5 eV for each Cu atom in our tests against measurement. So it makes the real CuCl, CuBr and CuI unstable, and halides with less Cu too stable.", "In our tests on five chlorides and bromides, the gap in r²SCAN with a U was up to 1.5 eV too narrow.", "r²SCAN+U+rVV10 can choose the wrong magnetic order, or give one to a crystal that really has none."], "caution": "The crystal's structure or ground state is in some doubt; see the notes after the results.", "structure": {"cell": {"a": 9.113, "b": 9.228, "c": 8.084}, "sites": [["Cu", "4a", 0.1571, 0, 0], ["Fe", "4b", 0, 0.345, 0.25], ["Br", "8c", -0.005, 0.2093, 0.0017], ["Br", "8c", 0.2098, 0.4981, 0.2438]], "relaxed_in": "r²SCAN+U+rVV10 (U = 2.5 eV on Fe)", "starting_structure": "a calculated one from the Alexandria database"}, "values": {"refractive_index_at_long_wavelengths": 2.26, "electronic_permittivity": 5.11, "refractive_index_at_589_nm": 2.98, "refractive_index_at_589_nm_by_polarisation": {"along a": 3.05, "along b": 3.05, "along c": 3.09}, "birefringence_at_long_wavelengths": 0.094, "birefringence_at_589_nm": 0.036, "abbe_number": null, "onset_of_direct_absorption_at_1_per_μm_eV": 2.02, "onset_above_band_gap_eV": 0.02, "onset_of_direct_absorption_at_10_per_μm_eV": 2.03, "direct_absorption_at_589_nm_per_μm": 28, "efficiency_of_an_ideal_solar_cell_0.5_μm_thick_by_direct_absorption_percent": 21.2}, "ground_state": {"method": "r²SCAN+U+rVV10", "program": "dft", "energy_above_hull_meV_per_atom": 87, "magnetic_order": "antiferromagnetic"}, "notes_on_the_results": {"notes": ["Every transition is moved up by 0.95 eV, which makes the least direct gap 2.02 eV, as in HSE06. The band gap in HSE06 is 2.00 eV, and without phonons nothing is absorbed between the two.", "The transition across r²SCAN+U+rVV10's least direct gap, at the zone-boundary point k = (0, 1, 0.5), is weak: its Kane energy 2|p|²/m is 0.28 eV, as a mean over polarisations (0.41 along a, 0.40 along b and 0.01 along c). That is summed over the 2 transitions within about 0.03 eV of the lowest. No transition at that point up to 3.0 eV higher has a mean Kane energy of 1 eV. But absorption is strong just above that gap, so the transition across the least direct gap doesn't describe the edge.", "The polarisations' onsets lie close together: their spread, from where one reaches 1 per μm to where all do, is 0.02 eV.", "Up to 9 eV, the mean ε₂, smoothed by 0.1 eV, has peaks of 8.0 at 2.4 eV, 1.9 at 4.1 eV, 1.8 at 6.4 eV and 2.4 at 7.1 eV.", "Light of 589 nm lies above the direct gap, so the index there is the real part of a complex one, which we haven't tested and which can change fast with the wavelength. The mean index doesn't rise from 656 nm to 486, where it is 2.93 and 2.03, so it has no Abbe number.", "Sunlight (AM1.5G) offers 14.6 mA/cm² above the band gap of 2.00 eV, of which a film 500 nm thick on a mirror, with no reflection at its front, absorbs 13.6. With only the radiative loss of a perfect absorber with that gap, a film's efficiency would be 21.2%.", "The remaining notes are on the crystal's structure and ground state.", "Another structure of this formula, one from OQMD in space group I-4, lies 14 meV per atom below the crystal."]}, "run_times": {"this_property": ["HSE06 single point with band energies (12 atoms, 32 k-points, bands at 2 k-points, spin-polarised): 85 s on 16 vCPUs (Intel Xeon).", "r²SCAN+U+rVV10 single point with independent-particle optics (12 atoms, 108 k-points, 134 bands, k·p interpolation between the k-points, spin-polarised): 1.7 min on 16 vCPUs (Intel Xeon).", "r²SCAN+U+rVV10 single point with independent-particle optics (12 atoms, 108 k-points, 1 k-point for the optics, 29 empty bands, spin-polarised): 33 s on 16 vCPUs (AMD EPYC).", "Together these used 59 vCPU-minutes."]}}